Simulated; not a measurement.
{"formula": "CaPO3F·2H2O", "space_group": "P-1", "property": "phonon spectrum", "method": {"name": "harmonic phonons by finite displacements in r²SCAN+rVV10", "program": "The DFT code for the forces and phonopy 4.13 for the interpolation, with our own scripts for the force constants and sums", "known_error": "In our tests of r²SCAN on insulators without moments, the highest optical frequency at Γ, without any longitudinal shift, was typically 1.3% from the measured one (91 crystals) and the entropy at 298 K 1.2% (62), with nine in ten within about 6 and 4%, but one soft polar mode was 30% too low."}, "notes": ["The force constants are from frozen waves at 8 distinct wavevectors, on a superlattice that is at least 11 Å across.", "The LO–TO splitting is from Born charges and ε∞ found by perturbation theory with r²SCAN.", "The optical frequencies at Γ are without the shift of the longitudinal modes.", "The sums over the modes are given whether or not the crystal survives to each temperature, and leave out anharmonicity and thermal expansion.", "An instability between the calculated wavevectors could be missed, as could a weak one to a uniform strain.", "The Debye temperature is that of a Debye spectrum with the same mean frequency, and can lie far from the usual one, which rests on the sound waves.", "The dispersion's lines are in the reciprocal axes of the conventional cell, and run from Γ up to the wave that doubles the primitive cell. A point with * is interpolated, which is least sure for the lowest branches, and can make a real mode imaginary. At ζ = 0 the longitudinal modes have their shift for that direction.", "Wavevectors q are in the reciprocal axes of the conventional cell.", "The remaining notes are on the crystal's structure and ground state.", "The gap in r²SCAN+rVV10 is typically 20 to 30% too narrow, by our tests."], "caution": "Some of these results are doubtful; see the notes after them.", "values": {"has_imaginary_modes": false, "highest_frequency_cm-1": 3703, "optical_frequencies_at_gamma_cm-1": [86, 90, 100, 106, 125, 131, 140, 148, 155, 166, 169, 178, 181, 200, 204, 211, 215, 226, 237, 238, 261, 262, 266, 300, 303, 322, 332, 350, 372, 416, 449, 489, 490, 514, 524, 535, 537, 569, 578, 579, 621, 666, 691, 692, 763, 771, 783, 820, 830, 912, 941, 1008, 1014, 1120, 1143, 1172, 1173, 1564, 1587, 1665, 1670, 3215, 3221, 3314, 3322, 3548, 3559, 3678, 3686], "highest_longitudinal_frequency_at_gamma_cm-1": 3703, "frequencies_at_zone_boundary_cm-1": {"q = (0, 0, 1/2)": [33, 52, 76, 82, 97, 111, 118, 130, 132, 134, 147, 150, 156, 156, 172, 183, 191, 206, 215, 217, 225, 241, 250, 251, 263, 271, 301, 304, 333, 353, 356, 370, 414, 446, 483, 512, 512, 527, 535, 539, 570, 576, 582, 623, 677, 692, 694, 762, 780, 788, 821, 832, 912, 943, 1007, 1015, 1149, 1166, 1172, 1178, 1566, 1587, 1668, 1670, 3215, 3220, 3314, 3360, 3548, 3560, 3678, 3700], "q = (1/2, 1/2, 1/2)": [63, 78, 92, 97, 109, 111, 122, 128, 133, 140, 146, 150, 162, 171, 175, 186, 194, 197, 199, 220, 225, 228, 252, 252, 266, 268, 297, 303, 326, 331, 368, 378, 426, 436, 482, 500, 500, 513, 529, 538, 571, 577, 581, 609, 618, 666, 745, 782, 798, 809, 840, 846, 920, 940, 1016, 1017, 1112, 1130, 1194, 1197, 1571, 1588, 1664, 1671, 3231, 3238, 3310, 3332, 3550, 3572, 3680, 3681], "q = (0, 1/2, 0)": [64, 75, 85, 87, 104, 104, 108, 127, 133, 140, 144, 154, 172, 172, 190, 193, 200, 205, 208, 215, 234, 238, 247, 249, 259, 266, 305, 308, 343, 346, 361, 361, 423, 427, 495, 500, 504, 513, 536, 565, 572, 584, 586, 615, 629, 658, 752, 765, 788, 798, 822, 837, 909, 952, 1009, 1021, 1120, 1142, 1183, 1190, 1566, 1590, 1666, 1672, 3215, 3220, 3318, 3321, 3549, 3574, 3679, 3684], "q = (1/2, 0, 0)": [71, 86, 91, 92, 103, 118, 123, 124, 128, 133, 141, 165, 168, 176, 180, 199, 204, 208, 214, 225, 227, 230, 240, 247, 265, 283, 295, 304, 325, 332, 363, 382, 410, 432, 479, 504, 506, 516, 525, 562, 579, 585, 604, 613, 650, 680, 712, 744, 782, 790, 835, 856, 909, 948, 1011, 1012, 1117, 1127, 1160, 1251, 1563, 1592, 1667, 1670, 3222, 3258, 3314, 3325, 3546, 3562, 3680, 3682], "q = (1/2, 0, 1/2)": [72, 72, 91, 92, 100, 105, 114, 121, 129, 131, 155, 174, 177, 179, 183, 192, 199, 208, 217, 228, 233, 240, 242, 253, 262, 264, 296, 304, 326, 327, 366, 378, 411, 433, 474, 494, 516, 524, 538, 545, 580, 589, 593, 614, 650, 674, 709, 747, 779, 797, 836, 856, 913, 946, 1008, 1015, 1117, 1129, 1160, 1249, 1565, 1592, 1667, 1670, 3223, 3255, 3320, 3321, 3546, 3562, 3680, 3683], "q = (0, 1/2, 1/2)": [73, 79, 85, 93, 98, 99, 112, 113, 127, 144, 145, 150, 170, 175, 186, 188, 191, 205, 209, 220, 233, 237, 248, 259, 265, 281, 294, 313, 329, 344, 361, 362, 423, 427, 490, 493, 519, 520, 535, 563, 574, 582, 584, 614, 633, 656, 744, 779, 786, 799, 831, 836, 905, 954, 1015, 1019, 1117, 1137, 1182, 1185, 1565, 1590, 1666, 1670, 3216, 3220, 3317, 3318, 3549, 3577, 3680, 3684], "q = (1/2, 1/2, 0)": [74, 86, 88, 92, 101, 116, 117, 125, 133, 137, 140, 155, 159, 168, 181, 192, 195, 198, 200, 209, 229, 230, 248, 259, 265, 267, 301, 306, 326, 326, 371, 374, 429, 431, 481, 492, 501, 519, 537, 542, 570, 577, 578, 609, 621, 670, 760, 774, 797, 798, 842, 846, 916, 945, 1011, 1026, 1120, 1124, 1195, 1198, 1571, 1586, 1664, 1671, 3231, 3241, 3311, 3326, 3551, 3571, 3681, 3682]}, "dispersion_cm-1": {"(ζ, 0, 0)": {"ζ = 0": [0, 0, 0, 86, 91, 100, 106, 125, 131, 140, 148, 156, 167, 169, 178, 187, 200, 205, 211, 218, 226, 237, 238, 262, 266, 285, 303, 319, 332, 336, 350, 379, 416, 449, 489, 497, 514, 524, 537, 558, 577, 579, 585, 621, 678, 692, 696, 763, 771, 783, 820, 833, 913, 941, 1009, 1014, 1122, 1143, 1172, 1235, 1567, 1587, 1668, 1670, 3215, 3255, 3314, 3326, 3548, 3559, 3678, 3687], "ζ = 1/4*": [51, 52, 85, 93, 98, 105, 108, 119, 132, 138, 144, 163, 166, 174, 179, 188, 199, 206, 213, 219, 224, 229, 244, 254, 265, 287, 303, 314, 328, 334, 357, 379, 414, 440, 484, 500, 509, 522, 528, 567, 578, 581, 590, 617, 667, 680, 708, 754, 779, 784, 827, 847, 910, 945, 1010, 1013, 1123, 1131, 1167, 1244, 1565, 1590, 1668, 1670, 3218, 3257, 3314, 3326, 3547, 3561, 3679, 3685], "ζ = 1/2": [71, 86, 91, 92, 103, 118, 123, 124, 128, 133, 141, 165, 168, 176, 180, 199, 204, 208, 214, 225, 227, 230, 240, 247, 265, 283, 295, 304, 325, 332, 363, 382, 410, 432, 479, 504, 506, 516, 525, 562, 579, 585, 604, 613, 650, 680, 712, 744, 782, 790, 835, 856, 909, 948, 1011, 1012, 1117, 1127, 1160, 1251, 1563, 1592, 1667, 1670, 3222, 3258, 3314, 3325, 3546, 3562, 3680, 3682]}, "(0, ζ, 0)": {"ζ = 0": [0, 0, 0, 86, 90, 100, 106, 125, 132, 140, 148, 162, 168, 169, 178, 181, 200, 208, 211, 216, 226, 238, 239, 261, 266, 293, 303, 307, 328, 332, 350, 372, 416, 449, 489, 495, 514, 524, 537, 567, 569, 579, 580, 621, 666, 692, 721, 763, 774, 783, 820, 832, 919, 941, 1014, 1014, 1143, 1147, 1172, 1192, 1564, 1587, 1670, 1671, 3215, 3221, 3314, 3329, 3548, 3571, 3678, 3687], "ζ = 1/4*": [39, 46, 72, 93, 94, 99, 112, 125, 129, 137, 142, 163, 168, 176, 178, 184, 197, 209, 213, 216, 222, 232, 247, 257, 271, 281, 297, 311, 335, 340, 355, 368, 416, 440, 494, 496, 509, 517, 537, 567, 570, 582, 582, 618, 651, 663, 756, 761, 773, 791, 821, 836, 914, 947, 1011, 1018, 1132, 1144, 1177, 1192, 1565, 1588, 1668, 1671, 3215, 3221, 3315, 3326, 3548, 3572, 3679, 3686], "ζ = 1/2": [64, 75, 85, 87, 104, 104, 108, 127, 133, 140, 144, 154, 172, 172, 190, 193, 200, 205, 208, 215, 234, 238, 247, 249, 259, 266, 305, 308, 343, 346, 361, 361, 423, 427, 495, 500, 504, 513, 536, 565, 572, 584, 586, 615, 629, 658, 752, 765, 788, 798, 822, 837, 909, 952, 1009, 1021, 1120, 1142, 1183, 1190, 1566, 1590, 1666, 1672, 3215, 3220, 3318, 3321, 3549, 3574, 3679, 3684]}, "(0, 0, ζ)": {"ζ = 0": [0, 0, 0, 86, 92, 100, 106, 125, 131, 140, 148, 156, 166, 169, 178, 183, 200, 204, 211, 226, 227, 238, 248, 261, 266, 269, 303, 318, 331, 332, 350, 373, 416, 449, 489, 493, 524, 525, 536, 537, 575, 579, 581, 621, 677, 692, 694, 763, 783, 784, 820, 830, 913, 941, 1008, 1014, 1143, 1170, 1172, 1180, 1567, 1587, 1668, 1670, 3215, 3221, 3314, 3360, 3548, 3560, 3678, 3700], "ζ = 1/4*": [22, 35, 56, 81, 99, 102, 109, 128, 129, 139, 150, 152, 156, 164, 182, 184, 195, 206, 207, 221, 226, 244, 247, 257, 263, 271, 300, 311, 328, 347, 352, 372, 415, 448, 485, 501, 520, 526, 536, 538, 572, 577, 582, 622, 677, 692, 694, 763, 781, 787, 821, 831, 913, 942, 1008, 1014, 1146, 1168, 1172, 1179, 1567, 1587, 1668, 1670, 3215, 3221, 3314, 3360, 3548, 3560, 3678, 3700], "ζ = 1/2": [33, 52, 76, 82, 97, 111, 118, 130, 132, 134, 147, 150, 156, 156, 172, 183, 191, 206, 215, 217, 225, 241, 250, 251, 263, 271, 301, 304, 333, 353, 356, 370, 414, 446, 483, 512, 512, 527, 535, 539, 570, 576, 582, 623, 677, 692, 694, 762, 780, 788, 821, 832, 912, 943, 1007, 1015, 1149, 1166, 1172, 1178, 1566, 1587, 1668, 1670, 3215, 3220, 3314, 3360, 3548, 3560, 3678, 3700]}}, "density_of_states": {"bin_width_cm-1": 200, "percent_of_modes": [24, 21, 15, 9, 6, 7, 1, 3, 3, 0, 0, 0, 0, 0, 0, 0, 6, 3, 3]}, "mean_frequency_cm-1": 852, "mean_frequency_by_element_cm-1": {"Ca": 224, "H": 1686, "P": 641, "O": 455, "F": 338}, "debye_temperature_of_the_mean_frequency_K": 1634, "widest_gap_cm-1": 1542, "branch_groups": [{"branches": 32, "range_cm-1": [0, 382], "kinetic_energy_percent": {"O": 59, "Ca": 18, "F": 12}}, {"branches": 2, "range_cm-1": [410, 449], "kinetic_energy_percent": {"O": 74, "F": 20}}, {"branches": 16, "range_cm-1": [474, 809], "kinetic_energy_percent": {"H": 47, "O": 29, "P": 12, "F": 11}}, {"branches": 2, "range_cm-1": [819, 856], "kinetic_energy_percent": {"H": 88}}, {"branches": 1, "range_cm-1": [905, 926], "kinetic_energy_percent": {"H": 94}}, {"branches": 1, "range_cm-1": [940, 954], "kinetic_energy_percent": {"H": 93}}, {"branches": 2, "range_cm-1": [1007, 1026], "kinetic_energy_percent": {"O": 84, "P": 13}}, {"branches": 4, "range_cm-1": [1112, 1251], "kinetic_energy_percent": {"O": 56, "P": 43}}, {"branches": 1, "range_cm-1": [1563, 1571], "kinetic_energy_percent": {"H": 94}}, {"branches": 1, "range_cm-1": [1586, 1592], "kinetic_energy_percent": {"H": 93}}, {"branches": 2, "range_cm-1": [1664, 1672], "kinetic_energy_percent": {"H": 94}}, {"branches": 2, "range_cm-1": [3214, 3266], "kinetic_energy_percent": {"H": 94}}, {"branches": 2, "range_cm-1": [3310, 3361], "kinetic_energy_percent": {"H": 94}}, {"branches": 1, "range_cm-1": [3546, 3551], "kinetic_energy_percent": {"H": 94}}, {"branches": 1, "range_cm-1": [3559, 3580], "kinetic_energy_percent": {"H": 94}}, {"branches": 2, "range_cm-1": [3678, 3703], "kinetic_energy_percent": {"H": 94}}], "zero_point_energy_meV_per_atom": 158.4, "vibrational_free_energy_meV_per_atom": {"50 K": 158, "100 K": 157, "200 K": 150, "298 K": 137, "600 K": 71, "1000 K": -62}, "vibrational_entropy_J_per_K_mol_atoms": {"50 K": 1.1, "100 K": 4.0, "200 K": 10.0, "298 K": 15.0, "600 K": 26.6, "1000 K": 36.8}, "isochoric_heat_capacity_J_per_K_mol_atoms": {"50 K": 2.4, "100 K": 6.2, "200 K": 11.1, "298 K": 14.2, "600 K": 18.8, "1000 K": 21.1}, "isochoric_specific_heat_at_298_K_J_per_g_K": 0.976, "mean_on_site_force_constant_N_per_m": {"Ca": 143, "H": 262, "P": 1065, "O": 437, "F": 200}, "rms_displacement_along_one_axis_at_298_K_Å": {"Ca": 0.1, "H": 0.181, "P": 0.096, "O": 0.127, "F": 0.146}, "rms_displacement_along_one_axis_at_0_K_Å": {"Ca": 0.05, "H": 0.141, "P": 0.045, "O": 0.068, "F": 0.071}, "rms_displacement_by_axis_at_298_K_Å": {"Ca": {"a": 0.1, "b": 0.105, "c": 0.1}, "H": {"a": 0.187, "b": 0.18, "c": 0.17}, "P": {"a": 0.089, "b": 0.103, "c": 0.1}, "O": {"a": 0.121, "b": 0.136, "c": 0.128}, "F": {"a": 0.152, "b": 0.133, "c": 0.133}}}, "structure": {"cell": {"a": 5.702, "b": 5.96, "c": 8.252, "alpha": 109.26, "beta": 92.33, "gamma": 113.85}, "sites": [["Ca", "2i", 0.0251, 0.3282, 0.1493], ["H", "2i", 0.1129, 0.8656, 0.3668], ["H", "2i", 0.1937, 0.7764, 0.5101], ["H", "2i", 0.2255, 0.2943, 0.4785], ["H", "2i", 0.394, 0.2122, 0.3395], ["P", "2i", 0.4445, 0.1494, 0.8469], ["O", "2i", 0.0804, 0.7103, 0.3949], ["O", "2i", 0.2528, 0.1493, 0.967], ["O", "2i", 0.2238, 0.2152, 0.3549], ["O", "2i", 0.2692, 0.6963, 0.0671], ["O", "2i", 0.3601, 0.8678, 0.7162], ["F", "2i", 0.4128, 0.3066, 0.7306]], "relaxed_in": "r²SCAN+rVV10", "starting_structure": "a measured one from the Crystallography Open Database"}, "ground_state": {"method": "r²SCAN+rVV10", "program": "dft", "energy_above_hull_meV_per_atom": 27, "magnetic_order": "none"}, "notes_on_the_results": {"notes": ["The zone's boundary is listed only where a wave doubles the cell. The softest mode there has 45% of its kinetic energy on O, 24% on Ca, 19% on P and 11% on F, and moves the atoms mostly along b.", "The displacements are rough, since they rest on long waves that slide layers, chains or molecules past one another.", "The remaining notes are on the crystal's structure and ground state.", "Its volume ends 5% smaller than in the measured structure from which it began. The calculation leaves out thermal and zero-point expansion."]}, "run_times": {"this_property": ["r²SCAN+rVV10 single point, 334 runs: from 7 s (24 atoms, 4×4×4 k-mesh) to 23 s (48 atoms, 32 k-points) on 16 vCPUs (AMD EPYC), summing to 83 min.", "r²SCAN DFPT permittivity and Born charges with their ground state (24 atoms, 48 k-points, further k-points of its own for the field's response): 16 s on 16 vCPUs (AMD EPYC).", "phonopy, phonon spectrum and thermal properties from given force constants (24 atoms): 11 s on 4 vCPUs (AMD EPYC).", "phonopy, phonon density of states from given force constants (24 atoms): 5 s on 4 vCPUs (AMD EPYC).", "phonopy, phonon dispersion from given force constants (24 atoms): 1 s on 4 vCPUs (AMD EPYC).", "Together these used 22 vCPU-hours."]}}